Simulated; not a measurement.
{"formula": "Sr3Cu2O4Br2", "space_group": "I4/mmm", "property": "band gap", "method": {"name": "HSE06, without phonons or spin–orbit coupling", "program": "dft", "known_error": "In our tests on nine magnetic oxides of copper, HSE06's gap was always wider than the measured one, by 1.4 eV on average."}, "notes": ["Whether the gap is direct is judged in the zone of the magnetic cell, which is twice as large as the crystal's primitive cell and folds its bands.", "The remaining notes are on the crystal's structure and ground state.", "r²SCAN+rVV10 can choose the wrong magnetic order, or give one to a crystal that really has none."], "structure": {"cell": {"a": 3.939, "c": 24.21}, "sites": [["Sr", "2a", 0, 0, 0], ["Sr", "4e", 0, 0, 0.1391], ["Cu", "4e", 0, 0, 0.4303], ["O", "8g", 0, 0.5, 0.0708], ["Br", "4e", 0, 0, 0.3026]], "relaxed_in": "r²SCAN+rVV10", "starting_structure": "a calculated one, made by putting other elements into a structure from the Materials Project or the Crystallography Open Database and relaxing it with the learned potential PET-OMat"}, "values": {"band_gap_eV": 2.44, "gap_type": "indirect", "least_direct_gap_eV": 3.33, "sizes_of_the_largest_moments_within_atomic_spheres_μB": {"Cu": 0.66}}, "ground_state": {"method": "r²SCAN+rVV10", "program": "dft", "energy_above_hull_meV_per_atom": 0, "band_gap_eV": 0.37, "magnetic_order": "antiferromagnetic"}, "run_times": {"this_property": ["HSE06 single point with band energies (22 atoms, 20 k-points, bands at 5 k-points, spin-polarised): 42 s on 16 vCPUs (AMD EPYC)."]}}